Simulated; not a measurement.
{"formula": "Sr2ScGaS5", "space_group": "Cmc2_1", "property": "point defect", "of": {"defect": "Li on Sr's site", "site": ["Sr", "4a", 0, 0.1177, 0]}, "method": {"name": "HSE06 supercell at one k-point, with the atoms held where r²SCAN left them after a search in PBEsol, and corrected for its size", "program": "VASP 6.6.1, with our DFT code for the band gap and the permittivities, and pydefect 0.10.1 for the correction"}, "notes": ["Charges from +1 to −1 were calculated, in a supercell of 54 atoms whose images lie 10.5 Å apart. There, at one mean-value k-point, away from Γ, VASP relaxed eleven defect structures with PBEsol, and then, with r²SCAN, the best at each charge that the defect held. A relaxation stops, often at its first step in the second functional, once it is predicted to gain under 4 meV more in the first or 8 meV in the second, and that gain is counted. One that runs out of steps may have up to 50 meV left. The size correction (after Kumagai and Oba) uses a static permittivity of 12.9 to 14.4 by axis. Of two sites it is on the one that is lowest at a charge of −1, by 0.09 eV in PBEsol. Its other charges were started only there, and on another site its levels may differ.", "This Li has no valence electron left to give once the defect's charge is −1, so at +1 the further holes are on the host's atoms. Only the nearest neighbours are listed, so longer bonds may be left out.", "The remaining notes are on the crystal's structure and ground state.", "The gap in r²SCAN is typically 20 to 30% too narrow, by our tests."], "caution": "Some of these results are doubtful; see the notes after them.", "structure": {"cell": {"a": 3.861, "b": 17.436, "c": 12.265}, "sites": [["Sr", "4a", 0, 0.1177, 0], ["Sr", "4a", 0, 0.1299, 0.3634], ["Sc", "4a", 0, 0.2101, 0.6566], ["Ga", "4a", 0, 0.4404, 0.2476], ["S", "4a", 0, 0.0502, 0.6421], ["S", "4a", 0, 0.2919, 0.0191], ["S", "4a", 0, 0.3131, 0.3046], ["S", "4a", 0, 0.3509, 0.678], ["S", "4a", 0, 0.4989, 0.9062]], "relaxed_in": "r²SCAN", "starting_structure": "a calculated one from the Alexandria database"}, "values": {"host_band_gap_eV": 2.93, "stable_charges": [1, -1], "transition_levels": [{"charges": "+1/-1", "above_valence_band_eV": 0.77, "below_conduction_band_eV": 2.16}]}, "ground_state": {"method": "r²SCAN", "program": "our DFT code", "energy_above_hull_meV_per_atom": 13, "magnetic_order": "none"}, "notes_on_the_results": {"notes": ["VASP then ran HSE06 on four of the defect's structures and on the perfect cell, with the atoms held. Those are the states that were stable in r²SCAN or might become so, and the hybrid hasn't tested any other charge. The valence-band top is the perfect cell's highest level, moved by r²SCAN's step from its k-point to the true top, and the gap of 2.9 eV is HSE06's by our DFT code.", "As the Fermi level rises through the gap, the defect's charge goes from +1 to −1. (+1/−1) lies 0.77 eV above the valence-band top and 2.16 eV below the conduction-band bottom. It takes more than one electron at once (negative U), and there the charge 0 lies 0.39 eV higher.", "Counting from the valence-band top, the study from r²SCAN's energies, in the same gap, has (+1/−1) at 0.68 eV.", "At a charge of −1, it has 3 S at 2.41 to 2.48 Å, where Sr had 8 S at 2.97 to 3.41 Å (of which 5 S are now 3.70 to 3.81 Å away), and lies 0.9 Å off the site. At a charge of +1, it has 5 S at 2.47 to 2.78 Å, where Sr had 8 S at 2.97 to 3.41 Å (of which 3 S are now 4.02 to 4.47 Å away), and lies 1.2 Å off the site, and 2 S atoms have moved 0.9 Å towards the defect's site, and two S have formed a bond of 2.12 Å.", "HSE06 often makes so wide a gap too narrow, by a few tenths of an eV or, in the widest, by over 2 eV, so levels may lie further from one edge or both than is given, and one just inside the true gap may be missed."], "on_the_method": {"known_error": "Only two deep acceptors' levels were checked, which were 0.06 and 0.13 eV deeper than measured."}}, "run_times": {"this_property": ["Our DFT code, r²SCAN single point (18 atoms, 24 k-points): 8 s on 4 vCPUs (AMD EPYC).", "Our DFT code, HSE06 single point (18 atoms, 24 k-points): 2.7 min on 16 vCPUs (Intel Xeon).", "Our DFT code, r²SCAN single point with band energies (18 atoms, 81 k-points, bands at 4 k-points): 87 s on 4 vCPUs (Intel Xeon).", "Our DFT code, r²SCAN DFPT Γ-point phonons, permittivity and Born charges with their ground state (18 atoms, 40 k-points, further k-points of its own for the field's response): 88 s on 16 vCPUs (AMD EPYC).", "pydefect, finite-size charge corrections, 25 runs: 2 to 4 s each on 4 vCPUs, summing to 69 s.", "Its runs, timed or not, include those on the perfect crystal, and the semilocal search for the defect's structures."]}}